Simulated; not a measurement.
{"formula": "CsTlMgBr4", "space_group": "P2_1/m", "property": "refractive index and optical absorption", "method": {"name": "r²SCAN with spin–orbit coupling, by independent particles, with the shift that would give HSE06's gap without the coupling, and without excitons, local fields or phonons", "program": "dft", "known_error": "In our tests it missed 15 measured gaps of compounds of Tl, Pb or Bi by 0.4 eV on average, mostly too low, and eight refractive indices were 4% too high."}, "notes": ["Each transition is smeared by 0.1 eV, which limits how well an onset is placed.", "In our tests on five halides of Tl or Pb, HSE06's gap with the coupling was 0.4 to 1.0 eV narrower than the measured one.", "The remaining notes are on the crystal's structure and ground state.", "Without spin–orbit coupling, the gap in r²SCAN+rVV10 of a halide of Tl or Pb is typically about 10% too narrow.", "With spin–orbit coupling a gap in r²SCAN+rVV10 is usually too narrow, so it needn't be nearer the real one than the gap without."], "caution": "The crystal's structure or ground state is in some doubt; see the notes after the results.", "values": {"refractive_index_at_long_wavelengths": 1.85, "electronic_permittivity": 3.44, "refractive_index_at_589_nm": 1.91, "refractive_index_at_589_nm_by_polarisation": {"along b": 1.87, "nearly perpendicular to the bc plane": 1.92, "at 8° from c": 1.94}, "birefringence_at_long_wavelengths": 0.063, "birefringence_at_589_nm": 0.073, "abbe_number": 22, "onset_of_direct_absorption_at_1_per_μm_eV": 4.22, "onset_above_band_gap_eV": 0.16, "onset_of_direct_absorption_at_10_per_μm_eV": 4.54, "direct_absorption_at_589_nm_per_μm": 0, "efficiency_of_an_ideal_solar_cell_0.5_μm_thick_by_direct_absorption_percent": 0.0}, "structure": {"cell": {"a": 6.758, "b": 7.545, "c": 10.448, "beta": 112.83}, "sites": [["Cs", "2e", 0.1706, 0.25, 0.4089], ["Tl", "2e", 0.319, 0.25, 0.9771], ["Mg", "2e", 0.6826, 0.25, 0.7917], ["Br", "2e", 0.9065, 0.25, 0.6544], ["Br", "2e", 0.8852, 0.25, 0.0476], ["Br", "4f", 0.5539, 0.0132, 0.2671]], "relaxed_in": "r²SCAN+rVV10", "starting_structure": "a calculated one from the Alexandria database"}, "ground_state": {"method": "r²SCAN+rVV10", "program": "dft", "energy_above_hull_meV_per_atom": 49, "magnetic_order": "none"}, "notes_on_the_results": {"notes": ["Every transition is moved up by 0.45 eV, which without the coupling would make the least direct gap 4.51 eV, as in HSE06. The coupling narrows r²SCAN's least direct gap by 0.41 eV, to 3.65 eV, which the shift makes 4.10 eV. It narrows r²SCAN's band gap by 0.40 eV, and the same change turns the 4.46 eV in HSE06 into 4.06 eV.", "Some polarisation reaches 1 per μm at 4.14 eV, and at 4.39 eV all of them do, a spread of 0.26 eV. The first polarisation lies along a and the last along b, 90° apart.", "Up to 11 eV, the mean ε₂, smoothed by 0.1 eV, has peaks of 3.1 at 5.7 eV, 3.7 at 6.8 eV and 4.2 at 8.7 eV.", "Without the coupling, by the same functional and shift, absorption would reach 1 per μm at 4.56 eV, which is 0.10 eV above its band gap of 4.46 eV; the spread between polarisations would be 0.60 eV; the index at 589 nm would be 1.89; the Abbe number would be 25.0; a film's efficiency would be 0.0%.", "The remaining notes are on the crystal's structure and ground state.", "The crystal's relaxation moved far from the starting structure."]}, "run_times": {"this_property": ["r²SCAN single point, 2 runs (14 atoms): 6 s (24 k-points) and 13 s (80 k-points) on 4 vCPUs (AMD EPYC).", "r²SCAN single point with band energies, 2 runs (14 atoms, 24 k-points): 8 s (bands at 60 k-points) and 14 s (bands at 76 k-points) on 16 vCPUs.", "HSE06 single point with band energies (14 atoms, 12 k-points, bands at 9 k-points): 12 s on 16 vCPUs (AMD EPYC).", "r²SCAN+SOC single point with band energies (14 atoms, 24 k-points, with a search for the band edges over many further k-points): 21 s on 16 vCPUs (Intel Xeon).", "r²SCAN+SOC single point with independent-particle optics (14 atoms, 60 k-points, 480-point k-mesh for the optics, 288 bands): 5.0 min on 16 vCPUs (AMD EPYC).", "r²SCAN single point with independent-particle optics (14 atoms, 60 k-points, 480-point k-mesh for the optics, 144 bands): 62 s on 16 vCPUs (Intel Xeon).", "r²SCAN single point with independent-particle optics (14 atoms, 36 k-points, 144 bands, k·p interpolation between the k-points): 32 s on 4 vCPUs (AMD EPYC).", "Together these used 1.9 vCPU-hours."]}}